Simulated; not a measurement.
{"formula": "La6FeBi2", "space_group": "Fm-3m", "property": "magnetic ground state among collinear orders", "method": {"name": "r²SCAN+rVV10", "program": "dft", "known_error": "On metals of V to Ni other than oxides and halides in our tests, it told rightly whether a magnet has a net moment or is an antiferromagnet in 82 of 96, made strong magnets' net moments 14% too large on average, and gave moments to 13 of 22 that have no magnetic order. Its competing phases and elements may have used any of our builds. Put on one zero, their energies agreed within 0.13 meV per atom in nine of ten, but about one magnetic run in fifty ended in another state."}, "notes": ["The values leave out spin–orbit coupling.", "r²SCAN puts the magnetic metals Cr, Fe and Co too low in energy beside many of their compounds, so one that has been made can seem unstable, most of all where that element is among its competing phases."], "caution": "Some of these results are doubtful; see the notes after them.", "values": {"magnetic_order": "none", "kind_of_order_is_decided_in_this_method": true, "net_moment_μB_per_formula_unit": 0.0}, "structure": {"cell": {"a": 10.33}, "sites": [["La", "24e", 0.2516, 0, 0], ["Fe", "4a", 0, 0, 0], ["Bi", "8c", 0.25, 0.25, 0.25]], "relaxed_in": "r²SCAN+rVV10", "starting_structure": "a calculated one from the Alexandria database"}, "ground_state": {"method": "r²SCAN+rVV10", "program": "dft", "energy_above_hull_meV_per_atom": 94}, "notes_on_the_results": {"notes": ["Another structure of this formula, one built by analogy in space group Amm2, lies 10 meV per atom below the crystal.", "No lower state came from starting with parallel or opposed spins. The first, coarse run had moments, which died in the relaxation."]}}